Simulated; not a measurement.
{"formula": "Pb3ZrTi2O9", "space_group": "Cm", "property": "point defect", "of": {"defect": "interstitial H"}, "method": {"name": "HSE06 supercell at one k-point, with the atoms held where r²SCAN left them after a search in PBEsol, and corrected for its size", "program": "VASP 6.6.1, with our DFT code for the band gap and the permittivities, and pydefect 0.10.1 for the correction", "known_error": "Hydrogen's levels were 0.09 eV from measured ones on average in eight semiconductors, though in wide gaps it came out deep where a shallow state is also seen."}, "notes": ["Charges from +1 to −1 were calculated, in a supercell of 90 atoms whose images lie 10.3 Å apart. There, at one mean-value k-point, away from Γ, VASP relaxed twelve defect structures with PBEsol, and then, with r²SCAN, the best at each charge that the defect held. A relaxation stops, often at its first step in the second functional, once it is predicted to gain under 4 meV more in the first or 8 meV in the second, and that gain is counted. One that runs out of steps may have up to 50 meV left. The size correction (after Kumagai and Oba) uses a static permittivity of 22 to 172 by axis.", "Only its likeliest places were calculated, so a lower one may have been missed. Only the nearest neighbours are listed, so longer bonds may be left out.", "In such a compound of Pb and Ti, HSE06's gap may be too wide as well as too narrow, and the levels' depths err with it.", "The remaining notes are on the crystal's structure and ground state.", "The gap in r²SCAN is typically 20 to 30% too narrow, by our tests."], "caution": "Some of these results are doubtful; see the notes after them.", "structure": {"cell": {"a": 10.277, "b": 5.603, "c": 7.035, "beta": 85.87}, "sites": [["Pb", "2a", 0, 0, 0], ["Pb", "2a", 0.3346, 0, 0.3257], ["Pb", "2a", 0.6577, 0, 0.6918], ["Zr", "2a", 0.976, 0, 0.4957], ["Ti", "2a", 0.3055, 0, 0.8242], ["Ti", "2a", 0.6511, 0, 0.1651], ["O", "2a", 0.1192, 0, 0.6615], ["O", "2a", 0.4409, 0, -0.0332], ["O", "2a", 0.7878, 0, 0.3039], ["O", "4b", 0.0345, 0.2623, 0.297], ["O", "4b", 0.1962, 0.2527, -0.0254], ["O", "4b", 0.358, 0.2449, 0.6414]], "relaxed_in": "r²SCAN", "starting_structure": "a calculated one from the Materials Project"}, "values": {"host_band_gap_eV": 3.38, "stable_charges": [1, -1], "transition_levels": [{"charges": "+1/-1", "above_valence_band_eV": 3.14, "below_conduction_band_eV": 0.24}]}, "ground_state": {"method": "r²SCAN", "program": "our DFT code", "energy_above_hull_meV_per_atom": 20, "magnetic_order": "none"}, "notes_on_the_results": {"notes": ["VASP then ran HSE06 on four of the defect's structures and on the perfect cell, with the atoms held. Those are the states that were stable in r²SCAN or might become so, and the hybrid hasn't tested any other charge. The valence-band top is the perfect cell's highest level, moved by r²SCAN's step from its k-point to the true top, and the gap of 3.4 eV is HSE06's by our DFT code. These values leave out spin–orbit coupling, which narrows the ground state's gap by 0.03 eV.", "As the Fermi level rises through the gap, the defect's charge goes from +1 to −1. (+1/−1) lies 3.14 eV above the valence-band top and 0.24 eV below the conduction-band bottom. It takes more than one electron at once (negative U), and there the charge 0 lies 0.11 eV higher.", "Counting from the valence-band top, the study from r²SCAN's energies, in the same gap, has (+1/−1) at 2.98 eV.", "At a charge of +1, it has 1 O at 0.98 Å. At a charge of −1, it has 1 Zr at 1.88 Å, 1 Pb at 1.91 Å and 2 O at 2.18 Å.", "At a charge of 0, HSE06 leaves a force of 0.8 eV/Å, net of any in the perfect cell, on an atom of a localised state that misses being stable by 0.11 eV, so that state might gain up to some tenths of an eV by relaxing."]}, "run_times": {"this_property": ["Our DFT code, r²SCAN single point (15 atoms, 48 k-points): 14 s on 4 vCPUs (Intel Xeon).", "Our DFT code, HSE06 single point with band energies (15 atoms, 48 k-points, bands at 4 k-points): 63 s on 16 vCPUs (AMD EPYC).", "Our DFT code, r²SCAN single point with band energies (15 atoms, 90 k-points, bands at 4 k-points): 22 s on 4 vCPUs (Intel Xeon).", "Our DFT code, r²SCAN DFPT Γ-point phonons, permittivity and Born charges with their ground state (15 atoms, 48 k-points, further k-points of its own for the field's response): 40 s on 16 vCPUs (AMD EPYC).", "Our DFT code, r²SCAN DFPT Γ-point phonons with their ground state (15 atoms, 240 k-points): 98 s on 16 vCPUs (AMD EPYC).", "pydefect, finite-size charge corrections, 17 runs: 2 to 6 s each on 4 vCPUs (AMD EPYC), summing to 50 s.", "Its runs, timed or not, include those on the perfect crystal, and the semilocal search for the defect's structures."]}}